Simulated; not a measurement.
{"formula": "Ti6Bi2N", "space_group": "P-3m1", "property": "optical response and colour of a metal", "method": {"name": "r²SCAN", "program": "dft", "known_error": "In our tests on 21 metals, its reflectance near 633 nm missed the measured one by 4 percentage points in the median, but by 19 to 28 in copper, TiN and AuAl₂, and in an earlier test by 38 in VN."}, "notes": ["The spectrum is that of independent particles, without local fields or spin–orbit coupling. The free electrons' damping isn't calculated, but taken as 0.1 eV. The transitions between bands are smeared by 0.1 eV, and their lifetimes, which would smooth peaks and dips, are left out.", "A reflectance is a flat surface's at normal incidence, and the colour is that of its mirror reflection in daylight. They and ε are means over polarisations. The film is free-standing and has that mean ε, and the sunlight is AM1.5G. The sphere is far smaller than the wavelength, and a value for a range is a mean over photon energy.", "These are the figures of the magnetic order that is given, and can change much with that order. The plasma energy and colour can be far off if the moments are false. Its magnetic order, with its orbitals, has less symmetry than the structure, and so adds to any difference between polarisations. Domains, or warmth, would average that part out.", "The lowest plasmon is taken as the first energy at which ε₁ rises through zero with an ε₂ under 2, or under 5 if that zero is sharp. The strongest peak of energy loss can lie far higher. Over 8 eV ε₁ often grazes zero, so the plasmon can be many eV wide, and another zero could have counted. Its energy hasn't been tested against measurement."], "caution": "The crystal's structure or ground state is in some doubt; see the notes after the results.", "values": {"unscreened_plasma_energy_of_free_electrons_eV": 2.19, "least_unscreened_plasma_energy_over_polarisations_eV": 2.02, "polarisation_of_plasmon_and_onset": "along c", "lowest_plasmon_eV": 17.18, "interband_onset_eV": null, "reflectance_percent": {"450 nm": 43, "550 nm": 49, "633 nm": 51, "650 nm": 51}, "permittivity_at_633_nm": {"ε1": 1.0, "ε2": 19}, "interband_ε2": {"0.5 eV": 76, "0.75 eV": 50, "1 eV": 37, "1.25 eV": 32, "1.5 eV": 28, "2 eV": 18, "3 eV": 12, "5 eV": 11}, "colour_CIELAB": {"L*": 75, "a*": 1, "b*": 6, "C*": 6}, "sunlight_absorbed_by_an_opaque_piece_percent": 45, "daylight_through_a_10_nm_film_percent": 29, "width_of_hyperbolic_range_eV": 0.0, "absorption_of_a_small_sphere_in_water_um2_per_um3": {"400 to 700 nm": 16, "700 to 1350 nm": 5.3}, "mean_interband_ε2_from_800_to_2500_nm": 42}, "structure": {"cell": {"a": 5.979, "c": 4.877}, "sites": [["Ti", "6i", 0.1587, 0.8413, 0.2614], ["Bi", "2d", "1/3", "2/3", 0.7584], ["N", "1a", 0, 0, 0]], "relaxed_in": "r²SCAN", "starting_structure": "a calculated one from the Alexandria database"}, "ground_state": {"method": "r²SCAN", "program": "dft", "energy_above_hull_meV_per_atom": 64, "magnetic_order": "antiferromagnetic", "kind_of_order_is_decided_in_this_method": false}, "notes_on_the_results": {"notes": ["The free electrons' plasma energy is 2.19 eV (2.0 across c and 2.5 along c). The plasmon is given for light polarised along c, where the crystal conducts best. That polarisation's ε₁ first rises through zero at 0.34 eV, but with an ε₂ of 103 that is too damped to count as a plasmon. The lowest zero that is sharp, or has little loss, is the plasmon at 17.18 eV.", "Up to 8 eV, the mean ε₂ of the transitions between bands has a local peak of 14 at 4.5 eV. For light polarised along c, the ε₂ of the transitions between bands is already over 1 at 0.3 eV, the lowest energy that is looked at, so no onset is given. A clear window, in which it stays under 1 just above the plasmon, is looked for only where the plasmon lies under 5 eV.", "At 633 nm, by axis, ε is 2.7 + 17i across c and −2.3 + 22i along c. Depending on the polarisation, it reflects 48% across c and 57% along c, a contrast of 9 points.", "Between 0.5 and 5 eV, a small sphere of it in water absorbs with its most prominent peak at 4.01 eV, where its cross-section for each volume is 31 μm² per μm³ and ε is 0.92 + 10i for the polarisation that absorbs most. By 5 eV that cross-section has risen further, to 46. The sphere's plasmon needs ε₁ near −3.5 and a small ε₂.", "From 1.77 eV to 2.83 eV, ε₁ is negative for one polarisation and positive for another, and that is the widest of several such stretches. But to count as hyperbolic it has to be larger in size than ε₂ in both, and no such range is 0.05 eV wide. Within that stretch it comes nearest at 2.56 eV, where ε is 4.4 + 13i across c and −2.6 + 13i along c.", "The remaining notes are on the crystal's structure and ground state.", "The magnetic order is undecided, since the lowest states are too close to rank with confidence. DFT often gives a metal weak moments that the real one lacks, so this one's may not be real.", "In its magnetic order, a distortion strains the crystal by up to 0.3%, which is averaged out in the structure that is given."]}, "run_times": {"this_property": ["r²SCAN single point with independent-particle optics (9 atoms, 750 k-points, 131 bands, k·p interpolation between the k-points, spin-polarised): 2.7 min on 16 vCPUs (AMD EPYC)."]}}